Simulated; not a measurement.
{"formula": "AlSb", "space_group": "F-43m", "property": "sound speeds, the Debye temperature, and rough estimates of the thermal conductivity", "method": {"name": "Christoffel's equation for sound, starting from the crystal as relaxed in r²SCAN+rVV10", "program": "dft", "run_in": "r²SCAN+rVV10", "by_quantity": ["Debye temperature, longitudinal speed of sound, transverse speed of sound: r²SCAN+rVV10, from the elastic constants"], "in_general": "The elastic constants, from strained cells in the ground state's own method, give the speeds and the Debye temperature. Cahill's model gives the conductivity of a glass, and Slack's formula a rough one for the crystal, with no scattering calculated and the anharmonicity guessed from Poisson's ratio. In our test on 51 measured crystals, with r²SCAN's elastic constants, Slack's was typically off by a factor of 2.6, either way. The ground state's own program gives the stresses. Our own scripts fit the elastic constants to them, and apply the published formulas."}, "values": {"longitudinal_sound_speed_of_a_polycrystal_in_km/s": 4.87, "shear_sound_speed_of_a_polycrystal_in_km/s": 2.76, "Debye_mean_of_the_sound_speeds_in_km/s": 3.05, "highest_sound_speed_in_any_direction_in_km/s": 5.15, "lowest_sound_speed_in_any_direction_in_km/s": 2.3, "acoustic_impedance_of_a_polycrystal_in_MRayl": 20.6, "Debye_temperature_from_the_elastic_constants_in_K": 295, "least_lattice_thermal_conductivity_at_300_K_by_Cahill's_model_in_W/(m_K)": 0.57, "lattice_thermal_conductivity_at_300_K_by_Slack's_formula_in_W/(m_K)": 16.0}, "structure": {"cell": {"a": 6.159}, "sites": [["Al", "4a", 0, 0, 0], ["Sb", "4c", 0.25, 0.25, 0.25]], "relaxed_in": "r²SCAN+rVV10", "starting_structure": "a measured one from the Crystallography Open Database"}, "notes_on_the_results": {"notes": ["Sound, from the elastic constants by the DFT code's r²SCAN+rVV10: in a polycrystal 4.87 km/s lengthwise and 2.76 in shear, from a bulk modulus of 57.3 GPa, a shear modulus of 32.3 GPa and a density of 4.23 g/cm³. Its acoustic impedance is 20.6 MRayl.", "The three waves' speeds in km/s are 4.54, 3.12 and 3.12 along a. Over all directions they range from 2.30 to 5.15.", "Debye temperature: 295 K, from a mean speed of 3.05 km/s, which is over the single crystal's directions and weights the slowest waves most.", "Cahill's model gives 0.57 W/(m K) at 300 K for the conductivity that its lattice would have as a glass, which is roughly the least that it could have.", "Slack's formula gives 16 W/(m K) at 300 K, for 2 atoms in the primitive cell and a Grüneisen parameter of 1.56, which is only guessed from Poisson's ratio, 0.26. No scattering of phonons was calculated."]}, "run_times": {"this_calculation": ["r²SCAN+rVV10 relaxation in a fixed cell for the elastic constants, 2 runs (2 atoms, 7×7×7 k-mesh, 3 steps): 16 s each on 4 vCPUs (Intel Xeon)."]}}